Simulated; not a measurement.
{"formula": "Mn3Nb6O11", "space_group": "P-3m1", "property": "electronic permittivity and Born charges", "method": {"name": "HSE06 perturbation theory, with the ions held, on the structure from r²SCAN+U (U = 1.7 eV on Mn), in its magnetic order", "program": "dft", "known_error": "In our tests of HSE06 on 15 magnetic insulators, beside four in which it gave no value or didn't finish, the electronic permittivity was typically 6% from the measured one, and no crystal's mean error was much over 10%, except in two compounds of Eu, whose values were 20 and 51% too high."}, "notes": ["The indices and the reflectance, at normal incidence, hold well below the gap and above the vibrations, and the polarisability is by Clausius and Mossotti's relation. A single permittivity is a mean over directions, and the single index and the reflectance follow from the mean electronic permittivity. The principal indices are listed lowest first, and the birefringence is their spread.", "Tensors have x along a and y in the plane of a and b, and a Born tensor is that of the atom at its site's listed position, with a row for each direction of the field. An element's sites are numbered in the structure's order.", "The structure's stability wasn't tested in HSE06.", "The remaining notes are on the crystal's structure and ground state.", "In our tests on oxides of divalent Mn or Ni, the gap in r²SCAN with a U was mostly too narrow, by up to 1.8 eV.", "r²SCAN+U can choose the wrong magnetic order, or give one to a crystal that really has none."], "caution": "Some of these results are doubtful; see the notes after them.", "values": {"electronic_permittivity": 6.83, "refractive_index": 2.61, "principal_refractive_indices": [2.44, 2.697, 2.697], "birefringence": 0.257, "reflectance_below_the_gap": 0.2, "electronic_polarisability_Å3_per_formula_unit": 38.7, "electronic_permittivity_tensor": [[7.28, 0, 0], [0, 7.28, 0], [0, 0, 5.95]], "born_charges_e": [{"site": "Mn1", "mean": 2.42, "tensor": [[1.48, 0, 0], [0, 1.48, 0], [0, 0, 4.3]]}, {"site": "Mn2", "mean": 2.82, "tensor": [[2.43, 0, 0], [0, 2.43, 0], [0, 0, 3.62]]}, {"site": "Nb", "mean": 3.08, "tensor": [[3.66, -0.42, -0.06], [-0.42, 3.17, 0.03], [-0.11, 0.07, 2.4]]}, {"site": "O1", "mean": -2.97, "tensor": [[-2.92, 0, 0], [0, -2.92, 0], [0, 0, -3.07]]}, {"site": "O2", "mean": -2.58, "tensor": [[-5.54, 0, 0], [0, -1.22, 0.38], [0, 0.34, -0.98]]}, {"site": "O3", "mean": -2.14, "tensor": [[-2.06, 0.44, 0.77], [0.44, -1.56, -0.44], [0.55, -0.32, -2.8]]}]}, "structure": {"cell": {"a": 6.086, "c": 7.646}, "sites": [["Mn", "1a", 0, 0, 0], ["Mn", "2d", "1/3", "2/3", 0.0697], ["Nb", "6i", 0.1543, 0.8457, 0.6486], ["O", "2d", "1/3", "2/3", 0.8029], ["O", "3f", 0.5, 0, 0.5], ["O", "6i", 0.1566, 0.8434, 0.1841]], "relaxed_in": "r²SCAN+U (U = 1.7 eV on Mn)", "starting_structure": "a calculated one from the Materials Project"}, "ground_state": {"method": "r²SCAN+U", "program": "dft", "energy_above_hull_meV_per_atom": 0, "magnetic_order": "antiferromagnetic", "kind_of_order_is_decided_in_this_method": false}, "notes_on_the_results": {"notes": ["Where the gap without exact exchange is narrow or closed, as it is here, HSE06's electronic permittivity can be far off.", "The remaining notes are on the crystal's structure and ground state.", "The lowest calculated mixture of competing phases rests on the fitted energy of Mn, with which that metal's compounds are usually off by 0.1 eV for each of its atoms, and seldom by over 0.3. Alloys and other metal-rich compounds of Mn are left out in r²SCAN+U, and one of them might lower the mixture.", "The magnetic order is undecided, since the lowest states are too close to rank with confidence.", "The gap depends on the order: in r²SCAN+U and on the same k-points, another state, with a net moment of 5.0 μB per formula unit, has a gap that is 0.11 eV narrower."]}, "run_times": {"this_property": ["HSE06 single point (40 atoms, 36 k-points, spin-polarised): 99 s on 16 vCPUs (AMD EPYC).", "HSE06 DFPT permittivity and Born charges with their ground state, stopped by an error (40 atoms, 36 k-points, spin-polarised): 9.1 min on 32 vCPUs (AMD EPYC).", "HSE06 DFPT permittivity and Born charges with their ground state (40 atoms, 36 k-points, spin-polarised): 1.9 h on 32 vCPUs (AMD EPYC).", "Together these used 65 vCPU-hours."]}}